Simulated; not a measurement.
{"formula": "Li5VO(PO4)2", "space_group": "Ibam", "property": "dielectric response", "method": {"name": "r²SCAN+U (U = 1 eV on V) finite displacements for the vibrations and the Born charges, by forces and Berry phases, and HSE06 perturbation theory for the electronic permittivity, at 0 K, in its magnetic order", "program": "dft", "known_error": "In our tests of this method on magnetic insulators in which HSE06 gave a value, most of them with a U, the electronic permittivity was typically 5% from the measured one (12 crystals, whose mean errors reached 10%), and the static one typically 7% (15, many measured at room temperature, whose mean errors reached 21%)."}, "notes": ["Perturbation theory here doesn't take r²SCAN with spin, so the electronic permittivity is HSE06's, on the same structure.", "The indices and the reflectance, at normal incidence, hold well below the gap and above the vibrations, and the polarisability is by Clausius and Mossotti's relation. A single permittivity is a mean over directions, and the single index and the reflectance follow from the mean electronic permittivity. The principal indices are listed lowest first, and the birefringence is their spread.", "Tensors have x along a and y in the plane of a and b, and a Born tensor is that of the atom at its site's listed position, with a row for each direction of the field. An element's sites are numbered in the structure's order.", "The listed frequencies are harmonic, at Γ and transverse, with each degenerate set given once, and a negative one is imaginary. Stability away from Γ wasn't calculated.", "The remaining notes are on the crystal's structure and ground state.", "In our tests on oxides, the gap in r²SCAN with a U missed measured ones by 0.5 eV on average, and was about as often too wide as too narrow.", "r²SCAN+U can choose the wrong magnetic order, or give one to a crystal that really has none.", "With a U, an order of the d orbitals can distort a crystal far more than it really does."], "caution": "Some of these results are doubtful; see the notes after them.", "structure": {"cell": {"a": 9.172, "b": 9.192, "c": 7.879}, "sites": [["Li", "4a", 0, 0, 0.25], ["Li", "8f", 0.2752, 0, 0.25], ["Li", "8g", 0, 0.2758, 0.25], ["V", "4d", 0.5, 0, 0], ["P", "8j", 0.2086, 0.2083, 0], ["O", "4b", 0.5, 0, 0.25], ["O", "8j", 0.1237, 0.6807, 0], ["O", "8j", 0.1855, 0.375, 0], ["O", "16k", 0.141, 0.1411, 0.1599]], "relaxed_in": "r²SCAN+U (U = 1 eV on V)", "starting_structure": "a calculated one from the Materials Project"}, "values": {"static_permittivity": null, "electronic_permittivity": 2.93, "ionic_permittivity": null, "refractive_index": 1.71, "principal_refractive_indices": [1.66, 1.66, 1.807], "birefringence": 0.146, "reflectance_below_the_gap": 0.069, "electronic_polarisability_Å3_per_formula_unit": 15.5, "static_permittivity_tensor": null, "electronic_permittivity_tensor": [[2.76, 0, 0], [0, 2.76, 0], [0, 0, 3.26]], "born_charges_e": [{"site": "Li1", "mean": 1.15, "tensor": [[1.24, 0, 0], [0, 1.23, 0], [0, 0, 0.97]]}, {"site": "Li2", "mean": 1.06, "tensor": [[0.97, 0, 0], [0, 1.08, 0.04], [0, -0.11, 1.12]]}, {"site": "Li3", "mean": 1.06, "tensor": [[1.08, 0, 0], [0, 0.98, 0], [-0.06, 0, 1.11]]}, {"site": "V", "mean": 3.77, "tensor": [[3.12, -0.75, 0], [0.02, 3.24, 0], [0, 0, 4.94]]}, {"site": "P", "mean": 3.57, "tensor": [[3.71, -0.77, 0], [-0.87, 3.64, 0], [0, 0, 3.34]]}, {"site": "O1", "mean": -2.32, "tensor": [[-1.28, 0, 0], [0, -1.28, 0], [0, 0, -4.39]]}, {"site": "O2", "mean": -1.96, "tensor": [[-2.74, -0.88, 0], [-1.02, -1.69, 0], [0, 0, -1.46]]}, {"site": "O3", "mean": -1.78, "tensor": [[-1.55, 0.89, 0], [0.71, -2.63, 0], [0, 0, -1.15]]}, {"site": "O4", "mean": -1.62, "tensor": [[-1.51, 0.02, 0.35], [0.05, -1.48, 0.3], [0.4, 0.37, -1.86]]}], "infrared_active_frequencies_cm-1": [-112, -71, 110, 119, 180, 184, 193, 224, 226, 226, 252, 280, 289, 304, 372, 374, 393, 395, 425, 425, 433, 435, 447, 448, 497, 497, 502, 519, 525, 527, 580, 620, 620, 636, 637, 940, 957, 982, 987, 1042, 1048, 1058], "permittivity_that_each_adds": null, "other_optical_frequencies_cm-1": [-48, -39, 43, 122, 136, 139, 156, 169, 175, 175, 186, 194, 198, 211, 227, 232, 237, 298, 332, 347, 360, 361, 363, 386, 390, 421, 421, 424, 425, 435, 437, 459, 467, 468, 478, 517, 532, 533, 543, 549, 589, 594, 600, 605, 607, 625, 627, 634, 958, 964, 977, 1005, 1040, 1073, 1088, 1088, 1108], "highest_polar_longitudinal_frequency_cm-1": 1137}, "ground_state": {"method": "r²SCAN+U", "program": "dft", "energy_above_hull_meV_per_atom": 50, "magnetic_order": "ferromagnetic", "kind_of_order_is_decided_in_this_method": false}, "notes_on_the_results": {"notes": ["The static permittivity is too unsure to count as a result. A vibration at Γ is imaginary, at 112i cm⁻¹, so in r²SCAN+U the crystal would distort, unless zero-point motion or heat holds it. The ions' response holds only at a minimum. Moving the atoms along the vibration at 112i cm⁻¹ would lower the space group to Iba2. From the electrons and the real vibrations alone, the static permittivity would be 7.80 along a, 9.10 along b and 8.91 along c, with a mean of 8.61. That leaves out a polar vibration that came out imaginary or at zero, so a real crystal's value may be far higher for a field along that vibration's dipole.", "The lowest optical vibration's kinetic energy is 77% Li and 17% O, and the highest one's 60% O and 40% P.", "By site, the lowest vibration's kinetic energy is 51% Li2 and 21% Li3.", "Where the gap without exact exchange is narrow or closed, as it is here, HSE06's electronic permittivity can be far off.", "The structure's symmetry forbids piezoelectricity.", "For comparison, the crystal was relaxed again and calculated wholly in PBEsol, with a U of 2.4 eV on V. Its volume there is the same. Its gap on the k-mesh is then 1.40 eV. That gives a mean electronic permittivity of 3.66 and no firm static one, with the lowest vibration at 101i cm⁻¹. That relaxation, and any run in PBEsol with phonons or Berry phases, count in this record's times, but not in its values.", "The remaining notes are on the crystal's structure and ground state.", "The crystal's structure is within 0.1 Å of space group I4/mcm.", "The crystal's relaxation began in space group I4/mcm with 34 atoms in the primitive cell, and didn't keep that symmetry.", "The magnetic order is undecided, since the lowest states are too close to rank with confidence."]}, "run_times": {"this_property": ["r²SCAN+U finite-difference Γ-point phonons with their ground state (34 atoms, 4×4×4 k-mesh, spin-polarised): 6.9 min on 16 vCPUs (AMD EPYC).", "r²SCAN+U single point with Berry-phase polarisation, 31 runs (34 atoms, 5×5×5 k-mesh, spin-polarised): 18 s to 3.2 min each on 16 vCPUs, summing to 45 min.", "HSE06 single point (34 atoms, 3×3×3 k-mesh, spin-polarised): 4.8 min on 16 vCPUs (Intel Xeon).", "HSE06 DFPT permittivity and Born charges with their ground state (34 atoms, 3×3×3 k-mesh, further k-points of its own for the field's response, spin-polarised): 12 min on 32 vCPUs (Intel Xeon).", "PBEsol+U single point, 2 runs (34 atoms, 3×3×3 k-mesh, spin-polarised): 25 to 27 s each on 4 vCPUs (Intel Xeon).", "PBEsol+U search for the lowest filling of the orbitals (34 atoms, 2×2×2 k-mesh, spin-polarised, light settings): 2.9 min on 4 vCPUs (Intel Xeon).", "PBEsol+U relaxation, 2 runs (34 atoms, spin-polarised): 19 s (3×3×3 k-mesh, 9 steps) and 35 s (108 k-points, 2 steps) on 16 vCPUs (Intel Xeon).", "PBEsol+U single point with band energies, 2 runs (34 atoms, 108 k-points, spin-polarised): 10 s (bands at 9 k-points) and 36 s (bands at 56 k-points) on 16 vCPUs.", "PBEsol+U DFPT Γ-point phonons, permittivity and Born charges with their ground state (34 atoms, 4×4×4 k-mesh, 4×4×4 k-mesh for the field's response in a reduced basis, spin-polarised): 39 min on 16 vCPUs (AMD EPYC).", "Together these used 32 vCPU-hours."]}}